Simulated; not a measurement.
{"formula": "LaPt3Si2", "space_group": "C2/m", "property": "electric field gradients and quadrupole couplings", "method": {"name": "r²SCAN", "program": "dft", "known_error": "These runs use's own PAW data, which differ from the ground state's."}, "notes": ["The gradients are for atoms at rest. Vzz is the tensor's principal value of largest size. A coupling is the size of eQVzz/h, for the isotope's tabulated quadrupole moment Q (Stone, IAEA, INDC(NDS)-0833, 2021). A site's number counts its element's sites in the structure's order.", "Spin–orbit coupling is left out, which can move the gradients at and beside Pt. In our tests it moved some heavy elements' by next to nothing, and Bi's in Bi₂Se₃ by over half."], "caution": "Some of these results are doubtful; see the notes after them.", "structure": {"cell": {"a": 15.065, "b": 4.113, "c": 7.631, "beta": 113.32}, "sites": [["La", "4i", 0.1577, 0, 0.0816], ["Pt", "4i", 0.0296, 0, 0.3403], ["Pt", "4i", 0.3213, 0, 0.5801], ["Pt", "4i", 0.3829, 0, 0.2724], ["Si", "4i", 0.1738, 0, 0.6356], ["Si", "4i", 0.4859, 0, 0.8318]], "relaxed_in": "r²SCAN", "starting_structure": "a calculated one from the Alexandria database"}, "values": {"sites": {"La": {"Vzz_1e21_V_per_m2": -5.94, "asymmetry": 0.05, "isotope": "139La", "quadrupole_coupling_size_MHz": 29.6, "highest_NQR_line_MHz": 6.34}, "Pt1": {"Vzz_1e21_V_per_m2": 4.76, "asymmetry": 0.75, "Vzz_axis": "towards a neighbouring Si"}, "Pt2": {"Vzz_1e21_V_per_m2": 5.51, "asymmetry": 0.69, "Vzz_axis": "along b"}, "Pt3": {"Vzz_1e21_V_per_m2": -13.2, "asymmetry": 0.91, "Vzz_axis": "towards a neighbouring Si"}, "Si1": {"Vzz_1e21_V_per_m2": 1.63, "asymmetry": 0.49}, "Si2": {"Vzz_1e21_V_per_m2": 0.82, "asymmetry": 0.54}}}, "ground_state": {"method": "r²SCAN", "program": "dft", "energy_above_hull_meV_per_atom": 90, "magnetic_order": "none"}, "notes_on_the_results": {"notes": ["By Löwdin's projections in the DFT code, Pt1's d orbitals hold 9.00 electrons, and dxy + dx²−y² − (dxz + dyz)/2 − dz² is +0.09, with z along the axis of Vzz; Pt2's d orbitals hold 8.97 electrons, and dxy + dx²−y² − (dxz + dyz)/2 − dz² is −0.05, with z along the axis of Vzz; Pt3's d orbitals hold 8.95 electrons, and dxy + dx²−y² − (dxz + dyz)/2 − dz² is +0.10, with z along the axis of Vzz. These counts move charge from anions to cations, so they compare only between sites with like neighbours, and to about 0.03 electron. A positive imbalance makes Vzz more positive, but uneven p orbitals, which aren't counted, often outweigh it.", "The gradient at Pt1, Pt2 and Pt3 is what is left of large parts that cancel.", "At La, Si1 and Si2, a coarser mesh of k-points may change the gradient by up to a quarter, or by 0.04 × 10²¹ V/m² where it is small.", "We haven't compared a gradient at Pt1, Pt2 and Pt3 with measurement, so the known error doesn't cover it.", "Where the asymmetry is near 1, Vzz's sign and axis say little."]}, "run_times": {"this_property": ["r²SCAN single point with electric field gradients (12 atoms, 972 k-points): 3.5 min on 4 vCPUs (Intel Xeon).", "r²SCAN single point with electric field gradients on a coarser k-mesh as a check (12 atoms, 432 k-points): 59 s on 4 vCPUs (Intel Xeon).", "r²SCAN single point (12 atoms, 432 k-points): 23 s on 16 vCPUs (AMD EPYC).", "Together these used 24 vCPU-minutes."]}}